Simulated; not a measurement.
{"formula": "Sr2IrCuC", "space_group": "P4/mmm", "property": "Bader charges", "method": {"name": "r²SCAN, with Bader's analysis of the density", "program": "our DFT code", "known_error": "In our tests on over 100 crystals, our DFT code's and VASP's mean charges of an element differed by 0.01 e in the median, and by about 0.3 e at most, in perchlorates, where our DFT code's match a calculation with all the electrons."}, "notes": ["A Bader charge is not an oxidation state: in a salt it's usually smaller, and in an alloy it also counts how the atoms share the space.", "Our own script averages the atoms' charges, and gives any maximum of the density on a bond between two like atoms of a non-metal or metalloid to those atoms.", "Electrons between the atoms, as in an electride, count as an atom's unless the density has a maximum there.", "The values leave out spin–orbit coupling."], "values": {"mean_charges_e": {"Sr": 1.39, "Ir": -0.68, "Cu": -0.88, "C": -1.22}, "mean_basin_volumes_Å3": {"Sr": 19.5, "Ir": 30.3, "Cu": 31.4, "C": 13.6}}, "structure": {"cell": {"a": 5.459, "c": 3.835}, "sites": [["Sr", "2e", 0, 0.5, 0.5], ["Ir", "1a", 0, 0, 0], ["Cu", "1c", 0.5, 0.5, 0], ["C", "1b", 0, 0, 0.5]], "relaxed_in": "r²SCAN", "starting_structure": "a calculated one from the Alexandria database"}, "ground_state": {"method": "r²SCAN", "program": "our DFT code", "energy_above_hull_meV_per_atom": 95, "magnetic_order": "none"}, "run_times": {"this_property": ["Our DFT code, r²SCAN single point with Bader charges (5 atoms, 784 k-points): 12 s on 4 vCPUs (AMD EPYC)."]}}